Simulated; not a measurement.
{"formula": "Zr2Co2Ir", "space_group": "Immm", "property": "Mössbauer parameters", "of": {"nucleus": "193Ir"}, "method": {"name": "r²SCAN", "program": "dft", "known_error": "These runs use the DFT code's usual PAW data, as the ground state did."}, "notes": ["The hyperfine field rests on the calculated magnetic order, leaves out its orbital and dipolar parts, which can be as large, and isn't given as a value. It has hardly been tested at this nucleus, and may be several times off.", "Spin–orbit coupling is left out, which can move the gradients at and beside Ir. In our tests it moved some heavy elements' by next to nothing, and Bi's in Bi₂Se₃ by over half.", "The gradients are those of the magnetic state, whose order, uneven filling of the orbitals or slight distortion can give a site a gradient or an asymmetry that the structure's symmetry forbids.", "The remaining notes are on the crystal's structure and ground state.", "r²SCAN puts the magnetic metals Cr, Fe and Co too low in energy beside many of their compounds, so one that has been made can seem unstable, most of all where that element is among its competing phases."], "caution": "The crystal's structure or ground state is in some doubt; see the notes after the results.", "structure": {"cell": {"a": 4.278, "b": 4.884, "c": 7.536}, "sites": [["Zr", "4i", 0, 0, 0.2913], ["Co", "4g", 0, 0.2732, 0], ["Ir", "2b", 0, 0.5, 0.5]], "relaxed_in": "r²SCAN", "starting_structure": "a calculated one from the Alexandria database"}, "values": {"sites": {"Ir": {"isomer_shift_mm_per_s": 1.53, "quadrupole_splitting_mm_per_s": 3.58, "Vzz_1e21_V_per_m2": 22.0, "asymmetry": 0.6, "Vzz_axis": "along c", "contact_hyperfine_field_T": null}}}, "ground_state": {"method": "r²SCAN", "program": "dft", "energy_above_hull_meV_per_atom": 154, "magnetic_order": "antiferromagnetic"}, "notes_on_the_results": {"notes": ["The parameters are for atoms at rest. Velocities are for the γ ray of 73 keV. The splitting has the sign of eQVzz, for the ground level's tabulated quadrupole moment Q of +751 mb (Stone, IAEA, INDC(NDS)-0833, 2021).", "At Ir the calculation gives a contact hyperfine field of zero.", "By Löwdin's projections in the DFT code, Ir's d orbitals hold 8.01 electrons, and dxy + dx²−y² − (dxz + dyz)/2 − dz² is −0.20, with z along the axis of Vzz. These counts move charge from anions to cations, so they compare only between sites with like neighbours, and to about 0.03 electron. A positive imbalance makes Vzz more positive, but uneven p orbitals, which aren't counted, often outweigh it.", "The isomer shift is against Ir metal, from the density at the nucleus by a straight line that is fitted to the measured shifts of 7 sites. So few sites make the known error itself unsure, and five of them are complex ions, which we calculated in salts of our own choice.", "The remaining notes are on the crystal's structure and ground state.", "DFT often gives a metal weak moments that the real one lacks, so this one's may not be real."]}, "run_times": {"this_property": ["r²SCAN single point with electric field gradients (10 atoms, 2,688 k-points, spin-polarised): 1.9 min on 16 vCPUs (AMD EPYC).", "r²SCAN single point with electric field gradients on a coarser k-mesh as a check (10 atoms, 1,352 k-points, spin-polarised): 2.4 min on 16 vCPUs (Intel Xeon).", "r²SCAN single point (10 atoms, 600 k-points, spin-polarised): 45 s on 16 vCPUs (AMD EPYC).", "Together these used 81 vCPU-minutes."]}}